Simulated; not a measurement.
{"formula": "Mn3In2F8", "space_group": "C2/m", "property": "lattice thermal conductivity", "of": {"temperature_K": 300}, "method": {"name": "the phonons' Boltzmann equation with three-phonon, four-phonon and isotope scattering but none by spins, and wave-like tunnelling between branches, on forces from r²SCAN+U+rVV10", "program": "The DFT code, phono3py 4.13 and FourPhonon 1.3, with our own scripts for the force constants", "known_error": "Our test against measurement left out runs that failed such a check."}, "notes": ["The crystal is taken as perfectly ordered, and any mixing of its elements on one kind of site, as in a solid solution, would usually lower the conductivity, and greatly if their masses differ widely.", "An element's sites are numbered in the order in which the structure lists them.", "Wavevectors q are in the reciprocal axes of the conventional cell.", "The remaining notes are on the crystal's structure and ground state.", "In our tests on five chlorides and bromides, the gap in r²SCAN with a U was up to 1.5 eV too narrow. We have tested no fluoride, whose gap may be several eV too narrow.", "r²SCAN+U+rVV10 can choose the wrong magnetic order, or give one to a crystal that really has none."], "caution": "Some of these results are doubtful; see the notes after them.", "values": {"conductivity_W_per_m_K": null}, "structure": {"cell": {"a": 13.932, "b": 6.368, "c": 5.527, "beta": 108.97}, "sites": [["Mn", "2a", 0, 0, 0], ["Mn", "4h", 0, 0.2587, 0.5], ["In", "4i", 0.3064, 0, 0.8455], ["F", "4i", 0.0775, 0, 0.3972], ["F", "4i", 0.4095, 0, 0.5707], ["F", "8j", 0.0812, 0.2463, 0.8957]], "relaxed_in": "r²SCAN+U+rVV10 (U = 1.7 eV on Mn)", "starting_structure": "a calculated one from the Alexandria database"}, "ground_state": {"method": "r²SCAN+U+rVV10", "program": "dft", "energy_above_hull_meV_per_atom": 88, "magnetic_order": "antiferromagnetic", "kind_of_order_is_decided_in_this_method": false}, "notes_on_the_results": {"notes": ["The conductivity isn't settled, since much of the heat would pass by tunnelling between modes, which this method overestimates in a crystal of weakly bound layers, chains or molecules.", "The solution itself came to 1.19 W/(m K), as a mean over directions. That and the figures below may be far off, and count as no values. The force constants were fitted to the forces in 54 randomly displaced supercells, with Born charges found by perturbation theory with PBEsol+U, on the crystal as relaxed in that, with a U of 3.9 eV on Mn.", "By direction, the solution came to 0.57 W/(m K) along a, 1.54 along b and 1.56 along c, and its principal values are 0.46, 1.54 and 1.56. The lowest lies 1° from the normal to b and c. The lowest isn't settled, since much of it is tunnelling between modes, which this method overestimates across weakly bound layers or chains.", "The forces are those of the antiferromagnetic state that was calculated, at 0 K. Its spins then have less symmetry than the crystal, so the fit averages the force constants over their domains, and misses the harmonic forces by 0.3%. Heat that the spins carry is left out, and so is their scattering of phonons. That scattering would lower the lattice's part, above all where the spins are disordered. In our test at 300 K, MnF₂, MnO and MnTe, and NiO and Fe₂O₃ with a U, came out at 0.7 to 1.4 times their measured conductivities, but Cr₂O₃ at 3.4 times.", "The heat capacity is 2.10 MJ/(m³ K). In displacements as large as classical thermal motion's, the cubic forces are 29% of the harmonic ones. The strongest bonds set that figure, which says little of a loosely held atom. Over all the modes, most of which carry little heat, the phonons' widths are on average 6.5% of their frequencies. Four-phonon collisions make 14% of the scattering of those that carry the heat.", "Half of the heat is carried by phonons below 30 cm⁻¹, and nine tenths below 180, in a spectrum that reaches 427. Half is carried by free paths of over 11 nm, in modes that hold 1.2% of the heat capacity. Half is carried by phonons that are faster than 1.6 km/s, and half by those that live longer than 6.2 ps. These medians follow whichever modes still carry the heat, so more scattering can raise them.", "By frequency, in steps of 25 cm⁻¹ from zero, the shares of the heat are 38, 31, 7, 4, 3, 4, 2, 4, 2 and 1%, with 5% above 250. By branch, counted from the lowest at each wavevector, the first 6 carry 13, 27, 26, 7, 2 and 1%, and the other 33 together 25%.", "These are the 8 modes with the largest shares of the heat on this mesh of 486 wavevectors, each with its number of equivalent wavevectors, its frequency, speed and lifetime, and their joint share: branch 3 at q = (0, 1/9, 0), ×2, 21 cm⁻¹, 3.4 km/s, 26 ps, 3.5%; branch 3 at q = (1/3, 1/9, 0), ×4, 24 cm⁻¹, 2.8 km/s, 14 ps, 2.9%; branch 3 at q = (0, 0, 1/9), ×2, 24 cm⁻¹, 3.4 km/s, 15 ps, 2.7%; branch 3 at q = (0, 1/9, 1/9), ×4, 30 cm⁻¹, 3.1 km/s, 10 ps, 2.6%; branch 3 at q = (1/3, 0, −1/9), ×2, 26 cm⁻¹, 3.1 km/s, 15 ps, 2.5%; branch 3 at q = (1/3, 1/9, −1/9), ×4, 31 cm⁻¹, 3.0 km/s, 9.0 ps, 2.2%; branch 2 at q = (1/3, 1/9, −1/9), ×4, 19 cm⁻¹, 1.9 km/s, 21 ps, 2.1%; branch 2 at q = (0, 1/9, 1/9), ×4, 19 cm⁻¹, 1.9 km/s, 22 ps, 2.0%. The modes nearest Γ also stand for the longer waves that the mesh misses, so their shares, and those of the lowest frequencies, depend on the mesh.", "It would be 13% higher without four-phonon scattering, the same with one isotope of each element, and the same by relaxation times, which treat every collision as resisting the flow. Tunnelling between modes gives 27% of it, or 0.32 W/(m K), which is left out of the shares of the heat above. Our own correction for the longest sound waves, which phono3py's mesh samples poorly, gives 9% of the conductivity. In grains of 100 nm, whose walls scatter every phonon, it is 1.05 W/(m K), or 88% as much. That includes 0.32 W/(m K) of tunnelling, which was calculated again with the walls' scattering added to the modes' widths. Of the heat in those grains, tunnelling aside, half is carried below 34 cm⁻¹ and nine tenths below 190, and the lowest three branches carry 59%. Tunnelling isn't calculated again for the mean values without four-phonon scattering and with one isotope of each element, but is held at 0.32 W/(m K).", "By the fitted force constants, the lowest optical mode at Γ is 45 cm⁻¹, with 61% of its kinetic energy on In, 25% on Mn (25% on Mn2) and 14% on F; and the lowest mode of the waves that double the cell, at the zone-boundary point q = (1, 0, 0), is 14 cm⁻¹, moving the atoms mostly along b, with 39% of its kinetic energy on In, 32% on Mn (22% on Mn2 and 11% on Mn1) and 28% on F (13% on F3). Under 40 cm⁻¹ the fit can be off by tens of cm⁻¹, and can hide a weak instability. A mode can be low because its atoms are heavy, so these shares needn't show which atom is held most loosely.", "At 300 K its phonons are strongly damped. Heat then also shifts their frequencies, which is left out, and can change the value by a third or more.", "In its harmonic spectrum, by frozen waves, a mode at Γ or on the zone's boundary is too soft, beside the calculation's noise, to be sure of its frequency or that it's real.", "The remaining notes are on the crystal's structure and ground state.", "The magnetic order is undecided, since the lowest states are too close to rank with confidence.", "The gap depends on the order: in r²SCAN+U+rVV10 and on the same k-points, another state, with a net moment of 15.0 μB per formula unit, has a gap that is 0.15 eV narrower."]}, "run_times": {"this_property": ["Drawing of randomly displaced supercells: 3 s on 4 vCPUs (AMD EPYC).", "r²SCAN+U+rVV10 single point, 58 runs (spin-polarised): from 16 s (104 atoms, 2 k-points) to 61 s (130 atoms, 4 k-points) on 16 vCPUs (AMD EPYC), summing to 31 min.", "PBEsol+U single point (26 atoms, 24 k-points, spin-polarised): 8 s on 16 vCPUs (AMD EPYC).", "PBEsol+U relaxation, 2 runs (26 atoms, spin-polarised): 22 s (24 k-points, 8 steps) and 36 s (100 k-points, 2 steps) on 16 vCPUs (AMD EPYC).", "PBEsol+U single point with band energies, 3 runs (26 atoms, 100 k-points, spin-polarised): from 26 s (bands at 40 k-points) to 61 s (bands at 109 k-points) on 16 vCPUs (AMD EPYC), summing to 2.0 min.", "PBEsol+U DFPT permittivity and Born charges with their ground state (26 atoms, 24 k-points, further k-points of its own for the field's response, spin-polarised): 53 s on 16 vCPUs (AMD EPYC).", "phono3py and FourPhonon, phonon Boltzmann transport with three-phonon scattering and randomly sampled four-phonon processes, after a fit of force constants to given forces (13 atoms, 486 three-phonon q-points): 3.9 min on 16 vCPUs (AMD EPYC).", "Together these used 10 vCPU-hours."]}}